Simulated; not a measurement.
{"formula": "LiCdNp2O8", "space_group": "Cmm2", "property": "Mössbauer parameters", "of": {"nucleus": "237Np"}, "method": {"name": "r²SCAN", "program": "dft", "known_error": "In our tests its isomer shifts missed 6 measured ones by 6 mm/s on average, of a range of 92."}, "notes": ["The parameters are for atoms at rest. They are calculated with harder PAW data than usual. Velocities are for the γ ray of 59.54 keV. They are calculated without the U, on the structure and in the magnetic order that r²SCAN+U gave. The coupling is eQVzz, for the ground level's tabulated quadrupole moment Q of +3886 mb (Stone, IAEA, INDC(NDS)-0833, 2021). A site's number counts its element's sites in the structure's order.", "The isomer shift is against NpAl₂, from the density at the nucleus by a straight line that is fitted to the measured shifts of 6 sites. So few sites, of which only one is in a metal, make the known error itself unsure. The one of Np(VI) was missed by 16 mm/s when it was left out of the fit. We haven't compared this nucleus's calculated couplings with measured ones.", "Spin–orbit coupling is left out, which can move the gradients at and beside Np. In our tests it moved some heavy elements' by next to nothing, and Bi's in Bi₂Se₃ by over half.", "The gradients are those of the magnetic state, whose order, uneven filling of the orbitals or slight distortion can give a site a gradient or an asymmetry that the structure's symmetry forbids.", "The remaining notes are on the crystal's structure and ground state.", "The ground state's moments on neptunium are the spins alone, without the orbital moments that spin–orbit coupling brings. The real moments on neptunium, and their order, may be quite different, or they may vanish.", "With spin–orbit coupling a gap in r²SCAN+U is usually too narrow, so it needn't be nearer the real one than the gap without.", "r²SCAN+U can choose the wrong magnetic order, or give one to a crystal that really has none.", "With a U, an order of the f orbitals can distort a crystal far more than it really does."], "caution": "The crystal's structure or ground state is in some doubt; see the notes after the results.", "structure": {"cell": {"a": 6.654, "b": 6.89, "c": 6.964}, "sites": [["Li", "2a", 0, 0, 0], ["Cd", "2a", 0, 0, 0.4963], ["Np", "2b", 0, 0.5, 0.2438], ["Np", "2b", 0, 0.5, 0.7532], ["O", "4d", 0.2193, 0, 0.2405], ["O", "4d", 0.2207, 0, 0.7547], ["O", "4e", 0, 0.3164, 0.9898], ["O", "4e", 0, 0.3173, 0.5058]], "relaxed_in": "r²SCAN+U (U = 1 eV on Np)", "starting_structure": "a calculated one from the Alexandria database"}, "values": {"sites": {"Np1": {"isomer_shift_mm_per_s": -52, "quadrupole_coupling_mm_per_s": null}, "Np2": {"isomer_shift_mm_per_s": -76, "quadrupole_coupling_mm_per_s": null}}, "mean_isomer_shift_mm_per_s": -64}, "ground_state": {"method": "r²SCAN+U", "program": "dft", "energy_above_hull_meV_per_atom": 52, "magnetic_order": "antiferromagnetic", "kind_of_order_is_decided_in_this_method": false}, "notes_on_the_results": {"notes": ["At Np1 the calculation gives a quadrupole coupling eQVzz of −179.41 mm/s, from Vzz = −91.7 along c and η = 0.09, with Vzz in 10²¹ V/m².", "At Np2 the calculation gives a quadrupole coupling eQVzz of −218.30 mm/s, from Vzz = −112 along c and η = 0.36, with Vzz in 10²¹ V/m².", "No quadrupole coupling is given as a value, since the f shell may be partly filled, and this calculation can't be relied on for which of its orbitals are filled.", "No hyperfine field is given, since at Np it usually comes mostly from the 5f electrons' orbital moment, which needs spin–orbit coupling.", "The remaining notes are on the crystal's structure and ground state.", "The crystal's relaxation began in space group C2/m with 12 atoms in the primitive cell, and didn't keep that symmetry.", "The magnetic order is undecided, since the lowest states are too close to rank with confidence.", "The electrons with a U may settle in several states, and this is the lowest that a search found in this cell."]}, "run_times": {"this_property": ["r²SCAN single point, 2 runs (24 atoms, spin-polarised): 80 s (32 k-points) and 4.2 min (120 k-points) on 16 vCPUs (Intel Xeon).", "r²SCAN single point with electric field gradients (24 atoms, 120 k-points, spin-polarised, 800 eV cutoff): 9.7 min on 16 vCPUs (Intel Xeon).", "Together these used 4.1 vCPU-hours."]}}